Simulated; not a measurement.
{"material": "amorphous Al₂Hf₂O₇ on InGaAs₂", "family": "amorphous insulators on silicon, germanium and other cubic channels", "design": {"channel": "InGaAs2", "host": "Al", "guest": "Hf", "share": 0.5, "nitrogen": 0}, "what": "one cell of amorphous Al₂Hf₂O₇", "formula": "Al20Hf20O70", "method": "Quenched from the melt with the learned potential PET-MAD, which also gave the vibrations, and relaxed with its cell in r²SCAN (our DFT code). The gap with vibrations is from one snapshot, so its difference from the gap at rest is noisy. A gap is at Γ. It passes over one filled level for every 20 anions, and up to as many empty ones that are spread over fewer than ten atoms. The optical permittivity is from r²SCAN in VASP.", "check_against_measurements": {"summary": "This method failed its check, against internal photoemission from one group on 12 channels and photoemission from seven groups on silicon. Between channels, a change in the insulator's conduction edge over the channel's valence edge was 0.68 eV off (root mean square), where 0.5 was allowed and predicting no change gives 0.70. A change of insulator was 0.69 eV off for electrons, against 0.64, and 0.87 for holes, against 0.92. Without silica, both were about twice as far off as predicting no change. Against internal photoemission, the conduction edges of insulators other than silica lay 0.5 eV too low on silicon, on average, and 0.5 eV too high on germanium. Barriers for holes were 0.7 eV too high on average, and Al₂O₃'s and HfO₂'s on silicon 0.9 to 2.3 eV too high. Nine of the alloy channels weren't compared, SiGe among them. The channel's gap, which the barrier for electrons subtracts, is unchecked, as are the density, the permittivity and the bonds.", "properties": {}}, "caveats": ["By our own rule, a cell is partly crystallised if its cations' strongest Bragg peak is over half a perfect crystal's. Glassy ones have 0.15 to 0.4 of it, and some lie between.", "The hybrid's gaps of these glasses can miss those of real films by about 2 eV either way. Silica's is 9.9 eV against a measured 8.9 (Afanas'ev and Stesmans, 2000)."], "quench_ps": 14.1, "partly_crystallised": false, "density_g_cm3": 6.654, "optical_permittivity_zz": 3.589, "gap_ev": {"r2scan": 4.716, "hse06": 5.81, "dielectric_dependent_pbe0": 6.842, "dielectric_dependent_pbe0_with_vibrations": 6.461}, "cations": {"Al": {"anions_around": 4.6, "median_bond_angstrom": 1.819}, "Hf": {"anions_around": 6.3, "median_bond_angstrom": 2.101}}, "largest_force_left_ev_angstrom": 0.022, "structure_from_learned_potential": {"lattice_angstrom": [[11.009, 0.0, 0.0], [0.0, 11.009, 0.0], [0.0, 0.0, 11.009]], "sites_fractional": [["Hf", 0.6261, 0.7214, 0.8617], ["O", 0.4359, 0.7488, 0.5163], ["O", 0.5634, 0.614, 0.722], ["Hf", 0.0367, 0.3309, 0.1599], ["Al", 0.4971, 0.4981, 0.6372], ["Hf", 0.9036, 0.743, 0.6022], ["O", 0.0018, 0.2458, 0.309], ["Al", 0.3671, 0.474, 0.8909], ["Al", 0.324, 0.3226, 0.0655], ["O", 0.5106, 0.3482, 0.5668], ["Al", 0.9129, 0.77, 0.9393], ["O", 0.3918, 0.6267, 0.9227], ["O", 0.9814, 0.8026, 0.4378], ["Al", 0.5022, 0.1413, 0.1474], ["Al", 0.3965, 0.2806, 0.6633], ["Al", 0.4752, 0.314, 0.3992], ["O", 0.8811, 0.2659, 0.5972], ["O", 0.7261, 0.8748, 0.2821], ["Al", 0.093, 0.8413, 0.7802], ["O", 0.0664, 0.507, 0.1743], ["O", 0.1843, 0.7573, 0.6018], ["O", 0.8484, 0.3463, 0.1333], ["O", 0.5321, 0.7597, 0.0359], ["Hf", 0.8742, 0.2917, 0.7985], ["O", 0.24, 0.0603, 0.2755], ["O", 0.9019, 0.6073, 0.9609], ["Al", 0.136, 0.7646, 0.4211], ["O", 0.0422, 0.2113, 0.7562], ["O", 0.7561, 0.7299, 0.7087], ["O", 0.5977, 0.2342, 0.0631], ["O", 0.5367, 0.8468, 0.7538], ["O", 0.6586, 0.5733, 0.9743], ["O", 0.2514, 0.884, 0.413], ["O", 0.4504, 0.4029, 0.775], ["Hf", 0.7995, 0.517, 0.0882], ["Hf", 0.3653, 0.0591, 0.4077], ["O", 0.7649, 0.8438, 0.9104], ["O", 0.8705, 0.0552, 0.4675], ["O", 0.3844, 0.9863, 0.5871], ["O", 0.9875, 0.9817, 0.2593], ["Al", 0.9946, 0.1021, 0.3689], ["O", 0.1425, 0.504, 0.7689], ["O", 0.8993, 0.4623, 0.7257], ["O", 0.0976, 0.1249, 0.5038], ["Hf", 0.6148, 0.7361, 0.5805], ["Hf", 0.7021, 0.3005, 0.5437], ["O", 0.9961, 0.7071, 0.7865], ["O", 0.3357, 0.2263, 0.4939], ["Hf", 0.5407, 0.8565, 0.2021], ["O", 0.5417, 0.671, 0.2778], ["Al", 0.9399, 0.4336, 0.5672], ["O", 0.2412, 0.2894, 0.6908], ["O", 0.5676, 0.5658, 0.4947], ["Al", 0.1794, 0.2582, 0.5437], ["O", 0.1691, 0.695, 0.0239], ["O", 0.6569, 0.9159, 0.5556], ["Hf", 0.1764, 0.5595, 0.5947], ["O", 0.6873, 0.3139, 0.7288], ["O", 0.1824, 0.962, 0.083], ["O", 0.7646, 0.6998, 0.4704], ["O", 0.5114, 0.9631, 0.3563], ["O", 0.3497, 0.5251, 0.5804], ["O", 0.3312, 0.6028, 0.1891], ["Al", 0.9927, 0.5409, 0.8379], ["O", 0.8283, 0.0705, 0.0327], ["O", 0.9924, 0.5935, 0.5611], ["O", 0.4432, 0.4205, 0.0291], ["O", 0.2097, 0.6214, 0.4137], ["O", 0.2193, 0.2935, 0.1765], ["Al", 0.7704, 0.0073, 0.895], ["Hf", 0.697, 0.0289, 0.3898], ["Hf", 0.9594, 0.0853, 0.6346], ["Hf", 0.3931, 0.6029, 0.3847], ["O", 0.0047, 0.9051, 0.9053], ["O", 0.0048, 0.3836, 0.9114], ["Al", 0.2182, 0.1255, 0.1276], ["Hf", 0.9947, 0.9916, 0.07], ["O", 0.8423, 0.0872, 0.7723], ["Al", 0.7558, 0.2075, 0.1049], ["O", 0.8284, 0.621, 0.2392], ["Al", 0.219, 0.8995, 0.233], ["O", 0.9199, 0.8158, 0.099], ["O", 0.5558, 0.0007, 0.1088], ["O", 0.8105, 0.4479, 0.4757], ["Al", 0.3184, 0.8413, 0.5624], ["Hf", 0.3097, 0.785, 0.9819], ["O", 0.1221, 0.7658, 0.2538], ["Al", 0.139, 0.337, 0.8145], ["O", 0.2439, 0.8497, 0.829], ["O", 0.7285, 0.1399, 0.2552], ["O", 0.3573, 0.8454, 0.1724], ["O", 0.6222, 0.1367, 0.5277], ["O", 0.0967, 0.3948, 0.5311], ["O", 0.2521, 0.3646, 0.9277], ["O", 0.4671, 0.167, 0.7442], ["Hf", 0.551, 0.0111, 0.6779], ["O", 0.3642, 0.1654, 0.0608], ["O", 0.7629, 0.2756, 0.9373], ["O", 0.6277, 0.0662, 0.8493], ["Hf", 0.5893, 0.2469, 0.8722], ["Hf", 0.8882, 0.7959, 0.2762], ["Al", 0.1694, 0.6272, 0.1699], ["O", 0.6447, 0.4887, 0.1865], ["O", 0.4603, 0.1848, 0.2992], ["O", 0.6326, 0.3556, 0.3811], ["Hf", 0.6954, 0.538, 0.3629], ["O", 0.9992, 0.9076, 0.6607], ["O", 0.0685, 0.1627, 0.0674], ["O", 0.4015, 0.4362, 0.341], ["Hf", 0.5051, 0.5809, 0.1055]]}, "structure_after_r2scan": {"lattice_angstrom": [[11.229, -0.155, 0.367], [-0.155, 10.964, -0.33], [0.367, -0.33, 10.623]], "sites_fractional": [["Hf", 0.6299, 0.7179, 0.8519], ["O", 0.4237, 0.7369, 0.5284], ["O", 0.5509, 0.6187, 0.6991], ["Hf", 0.0372, 0.3412, 0.1832], ["Al", 0.4773, 0.4972, 0.6184], ["Hf", 0.9048, 0.7203, 0.5828], ["O", 0.9819, 0.2579, 0.3349], ["Al", 0.3789, 0.4855, 0.904], ["Al", 0.338, 0.3804, 0.1347], ["O", 0.4986, 0.3388, 0.555], ["Al", 0.9074, 0.7786, 0.9283], ["O", 0.4321, 0.6391, 0.9237], ["O", 0.9882, 0.7799, 0.4139], ["Al", 0.4982, 0.1513, 0.1577], ["Al", 0.3792, 0.275, 0.6781], ["Al", 0.4933, 0.3217, 0.3834], ["O", 0.8656, 0.2512, 0.5892], ["O", 0.7167, 0.8649, 0.2808], ["Al", 0.0921, 0.8236, 0.7499], ["O", 0.0775, 0.5168, 0.1721], ["O", 0.1603, 0.7392, 0.5984], ["O", 0.849, 0.3511, 0.1619], ["O", 0.5956, 0.7551, 0.0469], ["Hf", 0.8725, 0.287, 0.7931], ["O", 0.2602, 0.0494, 0.2678], ["O", 0.9013, 0.6151, 0.9587], ["Al", 0.1472, 0.7675, 0.4093], ["O", 0.0294, 0.1916, 0.7281], ["O", 0.7466, 0.7232, 0.689], ["O", 0.6169, 0.2421, 0.0967], ["O", 0.5063, 0.8553, 0.8156], ["O", 0.6648, 0.5619, 0.9425], ["O", 0.2512, 0.8885, 0.4506], ["O", 0.4202, 0.4245, 0.757], ["Hf", 0.7958, 0.4925, 0.0512], ["Hf", 0.354, 0.0482, 0.4302], ["O", 0.7687, 0.8549, 0.8996], ["O", 0.8596, 0.0232, 0.4639], ["O", 0.3915, 0.981, 0.6133], ["O", 0.9956, 0.9919, 0.2485], ["Al", 0.9807, 0.1054, 0.3723], ["O", 0.1416, 0.5238, 0.7714], ["O", 0.9024, 0.4525, 0.7188], ["O", 0.0769, 0.1093, 0.5021], ["Hf", 0.6083, 0.727, 0.5585], ["Hf", 0.6944, 0.2946, 0.5499], ["O", 0.9788, 0.7003, 0.7689], ["O", 0.3041, 0.1963, 0.5432], ["Hf", 0.547, 0.8652, 0.1968], ["O", 0.5037, 0.6908, 0.266], ["Al", 0.9408, 0.4071, 0.5523], ["O", 0.228, 0.2892, 0.7415], ["O", 0.5631, 0.5563, 0.4603], ["Al", 0.1476, 0.2287, 0.6043], ["O", 0.2043, 0.6986, 0.9933], ["O", 0.6399, 0.9072, 0.5802], ["Hf", 0.1676, 0.5439, 0.578], ["O", 0.677, 0.3184, 0.7384], ["O", 0.1921, 0.9855, 0.0548], ["O", 0.7665, 0.6926, 0.4473], ["O", 0.5063, 0.9559, 0.37], ["O", 0.3404, 0.5066, 0.5462], ["O", 0.3323, 0.5602, 0.162], ["Al", 0.9861, 0.5451, 0.8265], ["O", 0.8338, 0.0894, 0.0426], ["O", 0.9935, 0.5678, 0.5333], ["O", 0.4711, 0.4141, 0.0093], ["O", 0.2137, 0.6186, 0.3984], ["O", 0.2125, 0.3056, 0.2106], ["Al", 0.7545, 0.0185, 0.9147], ["Hf", 0.6846, 0.0133, 0.411], ["Hf", 0.9381, 0.0568, 0.6302], ["Hf", 0.3889, 0.591, 0.3727], ["O", 0.0202, 0.8993, 0.8918], ["O", 0.9994, 0.3899, 0.9109], ["Al", 0.2281, 0.1489, 0.1358], ["Hf", 0.0046, 0.0051, 0.0601], ["O", 0.8282, 0.091, 0.7837], ["Al", 0.7599, 0.2093, 0.1515], ["O", 0.8389, 0.6116, 0.2196], ["Al", 0.2373, 0.9065, 0.1829], ["O", 0.9202, 0.8279, 0.0917], ["O", 0.5613, 0.0139, 0.1133], ["O", 0.807, 0.441, 0.4849], ["Al", 0.3101, 0.8356, 0.5983], ["Hf", 0.3369, 0.7989, 0.93], ["O", 0.1658, 0.7728, 0.2368], ["Al", 0.1527, 0.383, 0.856], ["O", 0.2518, 0.8454, 0.7728], ["O", 0.738, 0.1344, 0.2933], ["O", 0.3746, 0.8513, 0.1128], ["O", 0.6193, 0.1277, 0.5577], ["O", 0.0973, 0.3698, 0.5489], ["O", 0.2509, 0.4163, 0.9749], ["O", 0.4625, 0.1856, 0.7717], ["Hf", 0.5367, 0.0167, 0.7103], ["O", 0.3757, 0.2043, 0.0814], ["O", 0.7607, 0.3319, 0.9438], ["O", 0.6199, 0.086, 0.8768], ["Hf", 0.5843, 0.2697, 0.903], ["Hf", 0.8772, 0.7864, 0.268], ["Al", 0.1874, 0.6278, 0.14], ["O", 0.6491, 0.5006, 0.1761], ["O", 0.4595, 0.1758, 0.3229], ["O", 0.6468, 0.3455, 0.3688], ["Hf", 0.7234, 0.518, 0.351], ["O", 0.9861, 0.8875, 0.6477], ["O", 0.0782, 0.1803, 0.0746], ["O", 0.4196, 0.4171, 0.2907], ["Hf", 0.5259, 0.5894, 0.0946]]}, "run_times": ["r²SCAN and HSE06 on the channel's crystal in our DFT code (8 atoms): 279 s on 16 vCPUs (AMD EPYC).", "melt, quench and vibrations of the glass with PET-MAD, 6 runs (110 atoms): 1,183 to 3,055 s each on 4 vCPUs (AMD EPYC, Intel Xeon).", "r²SCAN relaxation of the glass in our DFT code, 6 runs (110 atoms): 103 to 421 s each on 16 vCPUs (AMD EPYC, Intel Xeon).", "levels of the glass in our DFT code, once with HSE06 and twice with dielectric-dependent PBE0, 6 runs (110 atoms): 289 to 497 s each on 16 vCPUs (AMD EPYC).", "melt and quench of the insulator on the channel with PET-MAD, 10 runs (254 atoms): 557 to 2,826 s each on 16 vCPUs (AMD EPYC, Intel Xeon).", "r²SCAN relaxation of the stack in our DFT code, 10 runs (254 atoms): 331 to 510 s each on 16 vCPUs (AMD EPYC, Intel Xeon)."]}